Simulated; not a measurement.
{"formula": "C12H6MnN2O4", "space_group": "C2/c", "property": "magnetocrystalline anisotropy and orbital moments", "method": {"name": "r²SCAN with spin–orbit coupling, in the projected form, by second variation", "program": "dft", "known_error": "On insulators with first-row d³ or high-spin d⁵ ions in our tests, it missed the measured anisotropy by up to 0.35 meV per magnetic atom. On eight of those in the DFT code, second variation missed by up to 0.13 meV, which was half of that crystal's measured value, and gave the wrong sign for one with a tiny anisotropy. r²SCAN has no unique form for spins that can tilt. On 60 random magnets with small cells, in the DFT code but with older PAW data and coarser k-meshes, the spin–orbit part in its multicollinear form, which we trust less, differed from the projected form's by a median of 21%, and had the other sign for 6. In the projected form, second variation came within 10% of self-consistent runs for 56 of the 58 of those that had both."}, "notes": ["The anisotropy is for 0 K, and includes the dipolar energy.", "The remaining notes are on the crystal's structure and ground state.", "Without a U, the gap in r²SCAN+rVV10 of a compound with moments on an open d shell can be several times too narrow.", "r²SCAN+rVV10 can choose the wrong magnetic order, or give one to a crystal that really has none."], "caution": "Some of these results are doubtful; see the notes after them.", "structure": {"cell": {"a": 12.084, "b": 14.621, "c": 8.944, "beta": 132.87}, "sites": [["Mn", "4e", 0, 0.034, 0.25], ["C", "8f", 0.0604, 0.244, 0.249], ["C", "8f", 0.133, 0.3247, 0.2762], ["C", "8f", 0.1787, 0.0886, 0.7007], ["C", "8f", 0.2022, 0.1626, 0.209], ["C", "8f", 0.2274, 0.2587, 0.7782], ["C", "8f", 0.2405, 0.324, 0.2621], ["O", "8f", 0.1413, 0.0748, 0.7994], ["O", "8f", 0.1569, 0.0347, 0.5727], ["N", "8f", 0.0988, 0.163, 0.2233], ["H", "8f", 0.1104, 0.3882, 0.3131], ["H", "8f", 0.1462, 0.2621, 0.794], ["H", "8f", 0.2261, 0.0964, 0.1823]], "relaxed_in": "r²SCAN+rVV10", "starting_structure": "a measured one from the Crystallography Open Database"}, "values": {"anisotropy_constant_MJ_per_m3": 0.0013, "anisotropy_energy_meV_per_magnetic_atom": 0.0023, "easy_axis": "[1 0 0.91]", "hard_axis": "c", "direction_is_clear_of_the_known_error": false}, "ground_state": {"method": "r²SCAN+rVV10", "program": "dft", "energy_above_hull_meV_per_atom": 219, "magnetic_order": "antiferromagnetic"}, "notes_on_the_results": {"notes": ["In the calculated order, spins are opposed in all of the Mn–Mn pairs at 4.58 Å. The real crystal's pattern can be another.", "Spin–orbit coupling is added to the collinear state by second variation. In r²SCAN the spin moments within atomic spheres are Mn ±4.15 μB. Without spin–orbit coupling, and on a rough k-mesh, the gap is about 1.3 eV.", "The easiest direction comes out as [1 0 0.91]. Spins along b cost 0.0023 meV per magnetic atom more, and along c, the hardest, 0.0301. The barrier between the first two is K = 0.0013 MJ/m³. K is less than semilocal functionals usually miss by in an insulator, so which direction is easier isn't settled.", "In meV per magnetic atom, the energy along b less that along [1 0 0.91] is made of −0.0009 from spin–orbit coupling in second variation and +0.0032 from the dipolar fields between the atoms (without a sample's shape). Half the change in each element's spin–orbit energy is Mn −0.0042, C −0.0002, O +0.0027, N +0.0006, H +0.0000. That splits what two elements cause together equally between them, and would add up to the first part if second order were exact.", "Orbital moments projected on orthogonalised (Löwdin) atomic orbitals are all under 0.002 μB.", "The elements' parts nearly cancel, so second variation may be far off a self-consistent result.", "The dipolar part is summed over the spin density of the run without spin–orbit coupling. It leaves out each atom's field on itself, taking an atom to be all the points that lie nearest to it. With touching spheres as the atoms, it would be +0.0055 meV per magnetic atom, in place of +0.0032.", "In its projected form, r²SCAN sees the spin density only along the direction that is being tested, so a tilt of the spins away from that direction has no exchange field.", "The finest k-mesh has 128 points, with a smearing of 0.05 eV. The directions are compared by their free energies at that smearing. The PAW data and the cutoff, of 594 eV, are the defaults of the DFT code."]}, "run_times": {"this_property": ["r²SCAN single point (50 atoms, 16 k-points, spin-polarised): 27 s on 8 vCPUs (Intel Xeon).", "NumPy and SciPy, dipolar sum over the spin density: 56 s on 8 vCPUs (Intel Xeon).", "r²SCAN single point with force-theorem magnetic anisotropy, continued from the converged state, 2 runs (50 atoms, 16 k-points, spin-polarised): 1.8 min and 3.6 min (128-point k-mesh for the non-self-consistent bands) on 8 vCPUs (Intel Xeon).", "Together these used 54 vCPU-minutes."]}}